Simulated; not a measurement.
{"formula": "Mg2Cu", "space_group": "Fddd", "property": "relaxed structure and ground state", "method": {"name": "vdW-DF-cx", "program": "VASP 6.6.1", "in_general": "The crystal is relaxed with density functional theory in VASP, a plane-wave PAW code, using vdW-DF-cx, a nonlocal van der Waals functional, with spin. DFT starts from a learned potential's guess (PET-MAD or PET-OMat) where that lies near the starting structure, and from the starting structure too where the guess goes far. A few collinear magnetic orders are tried wherever a moment survives, and the relaxation keeps the starting symmetry unless such an order lowers it. All this is at 0 K, for perfectly ordered crystals, without zero-point energy, spin–orbit coupling or a Hubbard U. VASP gives the energies, forces and stresses, and our own optimiser moves the atoms and the cell, with the stress corrected for the finite cutoff."}, "structure": {"origin_choice": 2, "cell": {"a": 5.247, "b": 8.975, "c": 18.239}, "sites": [["Mg", "16f", 0.125, 0.2912, 0.125], ["Mg", "16g", 0.125, 0.125, 0.5414], ["Cu", "16g", 0.125, 0.125, 0.2516]], "relaxed_in": "vdW-DF-cx", "starting_structure": "a measured one from the Crystallography Open Database", "before_relaxation": {"space_group": "Fddd", "origin_choice": 2, "cell": {"a": 5.284, "b": 9.07, "c": 18.25}, "sites": [["Mg", "16f", 0.125, 0.286, 0.125], ["Mg", "16g", 0.125, 0.125, 0.536], ["Cu", "16g", 0.125, 0.125, 0.253]]}}, "values": {"volume_Å3_per_atom": 17.89, "density_g_per_cm3": 3.47, "formation_energy_eV_per_atom": -0.09, "band_gap_eV": 0.0, "magnetic_order": "none"}, "measured": ["Measured at an unlisted temperature: a = 5.284 Å, b = 9.070 Å and c = 18.250 Å (Zeitschrift für Metallkunde 42, 321, 1951; COD 1525235). The relaxed volume is 1.8% smaller. In the measured cell, the relaxed fractional coordinates put every atom within 0.10 Å of its measured place."], "notes_on_the_results": {"notes": ["Relaxed Mg₂Cu: space group Fddd, 12 atoms in the primitive cell, 17.89 Å³ per atom, 3.47 g/cm³", "Neighbours: Mg1 has 4 Cu (2 at 2.71 and 2 at 2.75 Å) and 11 Mg at 2.98 to 3.39 Å. Mg2 has 4 Cu (2 at 2.70 and 2 at 2.74 Å) and 11 Mg at 3.01 to 3.39 Å. Cu has 2 Cu at 2.60 Å and 8 Mg at 2.70 to 2.75 Å.", "Formation energy: −0.090 eV per atom, from hcp Mg (space group P6_3/mmc) and fcc Cu (space group Fm-3m).", "Magnetism: no moments. No lower state came from starting with parallel spins.", "Band gap (vdW-DF-cx): none, so it is a metal. Its electrons could fill whole bands, but these overlap the next by at least 1.40 eV. The density of states at the Fermi level, averaged over about 0.1 eV, is 0.30 per eV per atom."]}, "run_times": {"this_calculation": ["VASP, vdW-DF-cx single point, 4 runs (12 atoms): from 71 s (20 k-points, spin-polarised, light settings) to 3.2 min (256 k-points) on 16 vCPUs, summing to 7.6 min.", "The learned potential PET-OMat, finite-difference Hessian to precondition DFT's relaxation, 2 runs (12 atoms): 9 to 11 s each on 4 vCPUs (AMD EPYC).", "VASP, vdW-DF-cx relaxation, 2 runs (12 atoms): 4.3 min (96 k-points, 3 steps) and 7.7 min (256 k-points, 4 steps) on 16 vCPUs (AMD EPYC).", "VASP, vdW-DF-cx single point with band energies (12 atoms, 256 k-points, bands at 97 k-points): 5.0 min on 16 vCPUs (AMD EPYC).", "Together these used 6.6 vCPU-hours."]}}